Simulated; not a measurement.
{"formula": "Sr4Ce3PaN8", "space_group": "R-3m", "property": "magnetic ground state among collinear orders", "method": {"name": "r²SCAN", "program": "dft", "known_error": "On compounds of Ce, Yb and the actinides in our tests, it told rightly whether a magnet has a net moment or is an antiferromagnet in 29 of 41, and gave moments to 30 of 43 that have no magnetic order. Its competing phases and elements may have used any of our builds. Put on one zero, their energies agreed within 0.13 meV per atom in nine of ten, but about one magnetic run in fifty ended in another state."}, "notes": ["The moments are spins alone, and a site's is that within a sphere whose radius is about 0.4 of its atom's shortest bond.", "A label such as N1 counts that element's sites, in the structure's order.", "The values with spin–orbit coupling rest on a further run, with no atom moved and the spins started along c. All the others leave it out.", "The polarisation is averaged over about 0.1 eV.", "Few compounds of Pa have been made, so a missing competing phase is likelier than usual.", "r²SCAN leaves the 4f electron of trivalent Ce at the Fermi level, which can make an insulator a metal. A partly filled 4f shell has several states in r²SCAN, and a calculation can end in one that is up to 0.1 eV per atom above the lowest.", "r²SCAN can give a metal moments that are too large, or that the real one lacks, and can choose the wrong order.", "The moment on Ce is the spin alone, without the orbital moment, which opposes the spin and is usually larger."], "caution": "Some of these results are doubtful; see the notes after them.", "structure": {"cell": {"a": 7.281, "c": 17.975}, "sites": [["Sr", "3a", 0, 0, 0], ["Sr", "9e", 0.5, 0, 0], ["Ce", "9d", 0.5, 0, 0.5], ["Pa", "3b", 0, 0, 0.5], ["N", "6c", 0, 0, 0.2355], ["N", "18h", 0.1592, 0.8408, 0.5687]], "relaxed_in": "r²SCAN", "starting_structure": "a calculated one from the Alexandria database"}, "values": {"magnetic_order": "ferromagnetic", "kind_of_order_is_decided_in_this_method": false, "net_moment_μB_per_formula_unit": 0.99, "magnetisation_T": 0.042, "site_moments_μB": {"Ce": 0.31, "N1": -0.03}, "spin_polarisation_at_fermi_level_percent": 97, "with_spin_orbit": {"sizes_of_spin_moments_μB": {"Ce": 0.29}, "net_spin_moment_μB_per_formula_unit": 0.92}, "without_it_on_the_same_k_points": {"sizes_of_spin_moments_μB": {"Ce": 0.31}, "net_spin_moment_μB_per_formula_unit": 0.97}, "list_of_orders": [{"order": "parallel spins", "energy_meV_per_magnetic_atom": 0}, {"order": "spins opposed in none of the Ce–Ce pairs at 3.64 Å, none at 6.31 Å and all at 6.35 Å", "energy_meV_per_magnetic_atom": 1.6}, {"order": "spins opposed in 1/3 of the Ce–Ce pairs at 3.64 Å, 2/3 at 6.31 Å and 1/3 at 6.35 Å", "energy_meV_per_magnetic_atom": 5.3}, {"order": "spins opposed in 2/3 of the Ce–Ce pairs at 3.64 Å, 1/3 at 6.31 Å and 1/3 at 6.35 Å", "energy_meV_per_magnetic_atom": 11.8}]}, "ground_state": {"method": "r²SCAN", "program": "dft", "energy_above_hull_meV_per_atom": 2}, "notes_on_the_results": {"notes": ["By their coarse meshes of k-points, the list's energies can be several meV off.", "The magnetic order is undecided, since the lowest states are too close to rank with confidence. One of them has opposed spins and no net moment, and the values are for another.", "This is the lowest state found from eight collinear starts. The list's distances and energies, per Ce, are from rougher runs with fewer k-points, on the structure relaxed from parallel spins. With the full k-points, and relaxed only where that promised a gain, the best other state lies 1.6 meV per Ce higher. The list leaves out further states, from +12.3 up.", "The ground state's Fermi level lies about 0.1 eV above a gap of about 1.3 eV, with 1 electron between them for every 16 atoms. The minority spin has a gap of 1.39 eV, with the Fermi level within 0.05 eV of its upper edge. DFT can miss strong correlation in the 5f bands of protactinium, so the real states at the Fermi level may be quite different."]}}